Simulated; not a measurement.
{"formula": "Ba3MnSn2O9", "space_group": "P-3m1", "property": "surface energy and band edges", "of": {"face": "(0 0 0 1)", "termination": "half a plane of Mn, with BaO3 at 1.13 Å beneath it as cut"}, "method": {"name": "r²SCAN+U (U = 1.7 eV on Mn) on a slab, with HSE06 for the band edges that are marked so", "program": "dft", "known_error": "Magnets with a gap are untested, and on ten faces of other crystals ionisation energies were on average 0.8 eV too low in r²SCAN and 0.4 eV off in HSE06, and up to 1.7 and 1.1 too low. No slab in those tests had a U."}, "notes": ["The slab was started in the crystal's magnetic order, and no other was tried at the face.", "The band edges are the crystal's own, and leave out the face's states in the gap.", "The moments are sizes, for each element's outermost atoms, however deep those lie. Each is within a sphere whose radius is about 0.4 of its atom's shortest bond, so a change in that bond at the face changes the value by that alone.", "The cut leaves half of one plane on each side, and a face that ends in a whole plane can have very different values.", "The cut breaks 21.1 Ba–O (2.84 Å) and 10.5 Mn–O (1.95 Å) bonds per nm², for the two new faces together.", "With a U, the d or f electrons at a face may have several states, and no other was sought.", "The slab is bare and stoichiometric. A learned potential (PET-OMat) chose its cut and starting positions, from which r²SCAN+U relaxed it, with its middle held. A reconstruction may have been missed.", "The values leave out spin–orbit coupling.", "The remaining notes are on the crystal's structure and ground state.", "In our tests on oxides, the gap in r²SCAN with a U missed measured ones by 0.5 eV on average, and was about as often too wide as too narrow.", "r²SCAN+U can choose the wrong magnetic order, or give one to a crystal that really has none."], "structure": {"cell": {"a": 5.736, "c": 7.024}, "sites": [["Ba", "1a", 0, 0, 0], ["Ba", "2d", "1/3", "2/3", 0.337], ["Mn", "1b", 0, 0, 0.5], ["Sn", "2d", "1/3", "2/3", 0.8272], ["O", "3e", 0.5, 0, 0], ["O", "6i", 0.1606, 0.8394, 0.6597]], "relaxed_in": "r²SCAN+U (U = 1.7 eV on Mn)", "starting_structure": "a calculated one from the Alexandria database", "slab": {"atoms": 90, "thickness_A": 21.1, "surface_cell": {"a": 5.74, "b": 9.94, "gamma": 90.0}}}, "values": {"surface_energy_J_per_m2": 1.57, "ionisation_energy_eV": 4.58, "electron_affinity_eV": 3.45, "ionisation_energy_hse06_eV": 5.26, "electron_affinity_hse06_eV": 3.13, "gap_at_face_eV": 0.39, "filled_surface_states_above_valence_top_eV": 0.74, "tensile_surface_stress_averaged_over_directions_N_per_m": -2.5, "outer_atoms_move_out_from_slab_middle_A": {"Mn": -0.48}, "moment_within_spheres_of_topmost_atoms_μB": {"Mn": 2.38}, "their_moment_within_spheres_in_the_crystal_μB": {"Mn": 2.69}}, "ground_state": {"method": "r²SCAN+U", "program": "dft", "energy_above_hull_meV_per_atom": 49, "magnetic_order": "antiferromagnetic"}, "notes_on_the_results": {"notes": ["Another cut of this face gives 1.65 J/m², as the mean of its two sides."]}, "run_times": {"this_property": ["The learned potential PET-OMat, first guess at the structure, which DFT may not use (30 atoms): 10 s on 4 vCPUs (Intel Xeon).", "The learned potential PET-OMat, screening and relaxations of candidate slabs, 4 runs: from 43 s (at most 96 atoms, 1 face) to 4.5 min (at most 200 atoms, 4 faces) on 16 vCPUs, summing to 8.6 min.", "r²SCAN+U single point, 22 runs (spin-polarised): from 11 s (30 atoms, 36 k-points) to 10 min (150 atoms, 12 k-points, cell with vacuum) on 16 vCPUs, summing to 54 min.", "r²SCAN+U single point (150 atoms, 30 k-points, spin-polarised, cell with vacuum): 18 min on 32 vCPUs (Intel Xeon).", "r²SCAN+U relaxation in a fixed cell, 8 runs (spin-polarised, cell with vacuum): from 97 s (60 atoms, 6 k-points, 5 steps) to 13 min (150 atoms, 6 k-points, 7 steps) on 16 vCPUs, summing to 36 min.", "r²SCAN+U single point with band energies, 4 runs (spin-polarised, cell with vacuum): from 7.9 min (90 atoms, 15 k-points, bands at 18 k-points) to 16 min (90 atoms, 20 k-points, bands at 29 k-points) on 16 vCPUs (Intel Xeon), summing to 46 min.", "r²SCAN+U single point with band energies (30 atoms, 18 k-points, bands at 1 k-point, spin-polarised): 38 s on 4 vCPUs (Intel Xeon).", "HSE06 single point with band energies (30 atoms, 18 k-points, bands at 4 k-points, spin-polarised): 83 s on 16 vCPUs (Intel Xeon).", "HSE06 single point, 4 runs (spin-polarised, cell with vacuum): from 10 min (60 atoms, 6 k-points) to 13 min (60 atoms, 9 k-points) on 16 vCPUs (Intel Xeon), summing to 47 min.", "Together these used 61 vCPU-hours.", "These runs were for 4 cuts of its faces together."]}}